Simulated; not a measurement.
{"step": "CHCHCHCHCH* → CHCHCHCHC* + H*", "face": "Pt(111)", "about": "Part of a network of reactions for the thermal atomic layer deposition of Pt on itself. The slab was cut from the crystal at rev-vdW-DF2's lattice (a = 3.954 Å), and is 6.8 Å thick, with its lowest 50% of atoms held. In rev-vdW-DF2's tests of this slab with Cl, CO and an adatom, a finer k-mesh than the energies' moved an energy of adsorption by up to 0.02 eV (1.5%), a wider cell (where the site was the same) by 0.03 eV (1.7%), and more held layers by 0.04 eV (2.7%), where the percentages are of those energies' mean size.", "method": "Plane-wave PAW DFT in our DFT code. rev-vdW-DF2 made the structures and vibrations, from starts that learned potentials proposed, and r²SCAN+rVV10, optB88-vdW and RPBE are single points on those structures. optB88-vdW is close kin to rev-vdW-DF2, so their agreement shows little, and RPBE has no dispersion, so it binds large fragments too weakly. A star marks what is adsorbed. Each fragment is alone in its cell on a clean face, where a film that grows is crowded and rough. Energies are electronic, with no zero-point energy unless they say so. The slab is Pt76, with its lowest 38 atoms held, in a cell of 1.29 nm² by 22.5 Å, with a dipole correction. Its k-mesh is 2×2 shifted for structures and 3×3 shifted for energies, which are extrapolated from a Gaussian smearing of 0.2 eV. Each energy had a search for lower electronic states. rev-vdW-DF2's also tested for a magnet, and the other methods have spin only where it found one. Wavenumbers are with the slab held still, so by the reduced mass the stretch of a bond to one of its atoms is too low, by up to about half where that atom is much the lighter. Reactants and products are each at their lowest found, and apart, from runs that aren't among those timed here. Atoms count as bonded within 1.22 times the sum of their covalent radii plus 0.1 Å, and hollows of different stacking aren't told apart.", "search": "The learned potential PET-MAD began 18 scans and 40 guesses with the bonds half made, and refined the lowest, which it also tried at 24 other places. Another learned potential climbed from 32 copies of the lowest tops. DFT tried 3 of the lowest paths, and a lower one may exist. Moves between sites and conformers are taken to be faster than the step. One calculator jumped between all these structures, which is the likely cause of any warning on its trajectory's energy.", "known_errors": ["Against 15 barriers of small molecules on Ru, Rh, Ir and NiAl, derived from measurements (three are those of functionals that match molecular beams, one of them RPBE), the mean absolute error was 0.41 eV (46% of the mean size) in rev-vdW-DF2, 0.50 (55%) in r²SCAN+rVV10, 0.35 (39%) in optB88-vdW and 0.16 (18%) in RPBE. On average rev-vdW-DF2 put the 7 from the gas 0.56 eV (77%) too low, the 5 splittings on the surface 0.29 eV (31%) too low and the 3 recombinations 0.28 eV (22%) too high. In rev-vdW-DF2, 29 differences between them of over 0.2 eV (0.87 on average) were 58% off, and 86% had the right sign. So rev-vdW-DF2 missed our pass mark (0.2 eV and 25%, with differences under 50% off and 85% right in sign). RPBE met it. Trends between faces are barely tested. No measured case had a halogen, a precursor or a large ligand, or was on Mo or a silicide.", "A random 162 steps were searched again on PET-MAD alone, about three times as hard and from another seed. In rev-vdW-DF2 its top was over 0.1 eV lower (about 14% of a typical barrier) in 24, and that much higher in 11. Only 10 of the lower ones were converged saddles that lead to the products, and those were at most 0.5 eV lower.", "As a test of the program alone, VASP made r²SCAN+rVV10 single points on the same structures for 1099 steps of smaller fragments without spin. Its barriers differed from our DFT code's by a mean 0.004 eV (0.6% of their mean size), and by at most 0.03."], "outcome": "The top is a saddle that was converged on DFT's forces, with a negative curvature along its mode. DFT relaxations from its two sides gave the structures before and after it. Those could stop at 0.05 eV/Å, so either may be a shelf and no true minimum.", "top_above_the_reactants_eV": {"rev-vdW-DF2": 0.53, "r²SCAN+rVV10": 0.42, "optB88-vdW": 0.64, "RPBE": 0.63, "range": "0.22 eV, 40% of their mean size (0.22 eV without RPBE)"}, "reaction_energy_eV": {"rev-vdW-DF2": -0.1, "r²SCAN+rVV10": -0.26, "optB88-vdW": 0.0, "RPBE": -0.02, "range": "0.26 eV, of values near zero (0.26 eV without RPBE)", "signs": "too near zero to tell"}, "rates": {"about": "By transition-state theory, at kT/h over the highest in free energy of the top and the two sides, with no tunnelling, diffusion or count of equivalent paths. Where two fragments meet, a constant is per site, and is to be multiplied by both coverages. The adsorbate's atoms vibrate harmonically on a rigid slab, with imaginary modes and those under 50 cm⁻¹ raised to that, which understates the entropy of what is loosely bound.", "°C": [200, 300, 400], "forward": {"rev-vdW-DF2_zero_point_change_to_the_top_eV": -0.13, "rev-vdW-DF2_prefactor_over_the_top_at_300_°C_per_s": "9.9e+12", "log10_rate_constant_per_s": {"rev-vdW-DF2": [8.6, 9.4, 10.0], "r²SCAN+rVV10": [9.8, 10.4, 10.9], "optB88-vdW": [7.4, 8.5, 9.2], "RPBE": [7.6, 8.6, 9.3], "range": [2.4, 1.9, 1.7], "range_without_RPBE": [2.4, 1.9, 1.7]}}, "backward": {"rev-vdW-DF2_zero_point_change_to_the_top_eV": 0.02, "rev-vdW-DF2_prefactor_over_the_top_at_300_°C_per_s": "8.0e+12", "log10_rate_constant_per_s": {"rev-vdW-DF2": [6.0, 7.2, 8.1], "r²SCAN+rVV10": [5.5, 6.8, 7.7], "optB88-vdW": [5.9, 7.1, 8.0], "RPBE": [5.7, 7.0, 7.9], "range": [0.5, 0.4, 0.4], "range_without_RPBE": [0.5, 0.4, 0.4]}}}, "in_rev-vdW-DF2": {"apart": {"CHCHCHCHCH*": "C to 2 Pt (×2); C to 1 Pt (×3)", "CHCHCHCHC*": "C to 3 Pt; C to 1 Pt (×3); C to 2 Pt", "H*": "H to 3 Pt"}, "along_the_path": {"before": {"eV_against_the_top_on_the_structures_mesh": -0.3, "parting_C1–H2_Å": 1.11, "bonded": "C to 3 Pt; C to 1 Pt (×3); C to 2 Pt"}, "top": {"eV_against_the_top_on_the_structures_mesh": 0.0, "parting_C1–H2_Å": 1.5, "bonded": "C to 3 Pt; H to 1 Pt; C to 1 Pt (×3); C to 2 Pt"}, "after": {"eV_against_the_top_on_the_structures_mesh": -0.46, "parting_C1–H2_Å": 2.52, "bonded": "C to 3 Pt; H to 1 Pt; C to 1 Pt (×3); C to 2 Pt"}}, "at_the_top": {"bonds_to_the_slab_Å": {"C1–Pt(s)": [2.0, 2.07, 2.15], "H2–Pt(s)": [1.65], "C3–Pt(s)": [2.15], "C5–Pt(s)": [2.27], "C7–Pt(s)": [2.19], "C9–Pt(s)": [2.05, 2.06]}, "own_bonds_Å": {"C1–C3": 1.43, "C3–C5": 1.48, "C5–C7": 1.43, "C7–C9": 1.46}, "bader_charge_e": -0.12, "bader_charges_e": {"C1": -0.25, "C3": -0.03, "C5": -0.03, "C7": -0.04, "C9": -0.13}, "work_function_eV": {"clean": 5.95, "with_it": 4.97}, "d_band_centre_of_the_bonded_atoms_when_clean_eV": -2.18, "largest_move_of_a_slab_atom_Å": 0.25, "wavenumbers_cm-1": "779i 206 243 320 329 420 460 479 518 540 586 606 742 791 816 832 899 938 1005 1104 1159 1175 1318 1342 1386 1884 2980 3023 3042 3070", "structure_Å": "C1 0.00 0.00 1.15; H2 -0.54 -1.26 1.75; C3 -0.43 1.08 1.98; H4 -1.26 0.95 2.69; C5 0.43 2.26 2.20; H6 -0.03 3.07 2.76; C7 1.86 2.28 2.10; H8 2.37 3.06 2.66; C9 2.67 1.16 1.63; H10 3.25 0.60 2.38; Pt(s) -0.77 -1.64 0.16; Pt(s) -1.17 1.37 -0.01; Pt(s) 1.73 0.07 0.15; Pt(s) 1.12 3.03 0.18; Pt(s) 3.86 1.80 0.09"}}, "run_times": ["a search for a fragment's poses with the learned potential PET-MAD (86 atoms): 477 s on 16 vCPUs (Intel Xeon).", "a search for a step's saddles with the learned potential PET-MAD (86 atoms): 800 s on 16 vCPUs (AMD EPYC).", "rev-vdW-DF2 search for a saddle and its ends in our DFT code, with the learned potential PET-MAD choosing the steps, 2 runs (86 atoms): 492 to 1,204 s each on 16 vCPUs (AMD EPYC, Intel Xeon).", "rev-vdW-DF2 relaxation of a slab in our DFT code (76 atoms): 85 s on 16 vCPUs (Intel Xeon).", "rev-vdW-DF2 single point on a slab in our DFT code, with a search for lower electronic states, 3 runs (76 to 86 atoms): 46 to 1,499 s each on 16 vCPUs (AMD EPYC, Intel Xeon).", "r²SCAN+rVV10 single point on a slab in our DFT code, with a search for lower electronic states, 2 runs (76 to 86 atoms): 208 to 377 s each on 16 vCPUs (AMD EPYC).", "optB88-vdW single point on a slab in our DFT code, with a search for lower electronic states, 2 runs (76 to 86 atoms): 71 to 163 s each on 16 vCPUs (AMD EPYC, Intel Xeon).", "RPBE single point on a slab in our DFT code, with a search for lower electronic states, 2 runs (76 to 86 atoms): 77 to 78 s each on 16 vCPUs (AMD EPYC, Intel Xeon).", "searches for saddles and their ends with a learned potential, and not DFT (86 atoms): 15 s on one shared H100.", "rev-vdW-DF2 force constants of an adsorbate by finite differences in our DFT code, 2 runs (86 atoms): 988 to 1,255 s each on 16 vCPUs (Intel Xeon)."]}